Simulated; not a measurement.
{"formula": "La2AuAl3", "space_group": "Fmmm", "property": "relaxed structure and formation energy", "method": {"name": "r²SCAN", "program": "our DFT code", "known_error": "On alloys and other crystals with few anions or none in our tests, it missed measured formation enthalpies by 0.05 eV per atom and volumes by 1.5% on average. Its competing phases and elements may have used any of our builds. Put on one zero, their energies agreed within 0.13 meV per atom in nine of ten, but about one magnetic run in fifty ended in another state."}, "notes": ["A learned potential took the relaxation's first steps, and DFT finished it. No distortion of lower symmetry was looked for, except any that an order of spins or orbitals brings, so the crystal may be unstable against one.", "The values with spin–orbit coupling rest on a further run, with no atom moved. All the others leave it out. In our tests on six compounds, our DFT code and VASP differed by 0.01 eV per atom on average in the coupling's effect on the formation energy.", "The hull is built from a list of measured and predicted phases of these elements, in the same method. Most of those were relaxed by a learned potential and then loosely by DFT, which in a few left the potential's cell as it was.", "In our tests the cohesive energies of 22 transition metals missed by 0.4 eV per atom on average, and a compound carries its elements' errors in proportion.", "The states at the Fermi level are averaged over about 0.1 eV.", "A label such as La1 counts that element's sites, in the structure's order.", "The formation energy is relative to double hcp La, fcc Au and fcc Al."], "values": {"formation_energy_eV_per_atom": -0.632, "energy_above_hull_meV_per_atom": 48, "cohesive_energy_eV_per_atom": 4.31, "band_gap_eV": 0.0, "states_at_fermi_level_per_eV_per_atom": 0.71, "unenhanced_sommerfeld_coefficient_mJ_per_K2_per_mol_of_atoms": 1.66, "density_g_per_cm3": 6.18, "volume_Å3_per_atom": 24.88, "magnetic_order": "none", "formation_energy_with_spin_orbit_eV_per_atom": -0.646, "band_gap_with_spin_orbit_eV": 0.0, "states_at_fermi_level_with_spin_orbit_per_eV_per_atom": 0.7, "dimensions_of_bonding": 3, "is_polar": false, "nearest_neighbours_Å": {"Al–Al": 2.61, "Au–Al": 2.63, "La–Al": 3.32, "La–Au": 3.33}, "neighbours": {"La1": "4 Au at 3.34 Å and 8 Al (4 at 3.35 and 4 at 3.36 Å)", "La2": "10 Al (4 at 3.32, 2 at 3.38 and 4 at 3.39 Å), 2 Au at 3.33 Å and 1 La at 3.97 Å", "Au": "3 Al (1 at 2.63 and 2 at 2.67 Å) and 6 La (2 at 3.33 and 4 at 3.34 Å)", "Al1": "2 Al at 2.61 Å, 1 Au at 2.63 Å and 6 La (4 at 3.36 and 2 at 3.38 Å)", "Al2": "2 Al at 2.61 and 2.65 Å, 1 Au at 2.67 Å and 6 La (2 at 3.32, 2 at 3.35 and 2 at 3.39 Å)"}, "lowest_mixture_of_other_formulas": [{"formula": "LaAl2", "space_group": "Fd-3m", "share_of_atoms": 0.5, "formation_energy_eV_per_atom": -0.541, "structure_is_from": "the Materials Project"}, {"formula": "LaAuAl", "space_group": "Imm2", "share_of_atoms": 0.5, "formation_energy_eV_per_atom": -0.818, "structure_is_from": "OQMD"}], "energy_above_that_mixture_meV_per_atom": 48}, "structure": {"cell": {"a": 8.244, "b": 9.142, "c": 15.848}, "sites": [["La", "8f", 0.25, 0.25, 0.25], ["La", "8g", 0.2407, 0, 0], ["Au", "8i", 0, 0, 0.1685], ["Al", "8i", 0, 0, 0.3347], ["Al", "16m", 0, 0.2481, 0.4163]], "relaxed_in": "r²SCAN", "before_relaxation": {"source": "a calculated one from the Alexandria database", "space_group": "Fmmm", "cell": {"a": 8.001, "b": 9.222, "c": 16.014}, "sites": [["La", "8f", 0.25, 0.25, 0.25], ["La", "8g", 0.2402, 0, 0], ["Au", "8i", 0, 0, 0.1689], ["Al", "8i", 0, 0, 0.3351], ["Al", "16m", 0, 0.2482, 0.4165]]}}, "notes_on_the_results": {"notes": ["Another structure of this formula, one from Alexandria in space group P6_3/mmc, lies 10 meV per atom below the crystal. That structure has a formation energy of −0.642 eV per atom and 21.9 Å³ per atom, and is listed with 12 atoms in its primitive cell. On its own mesh of k-points, that structure's gap is zero in r²SCAN.", "No lower state came from starting with parallel or opposed spins."]}, "run_times": {"relaxation_and_ground_state": ["The learned potential PET-MAD, first guess at the structure, which DFT may not use (12 atoms): 9 s on 4 vCPUs (Intel Xeon).", "Our DFT code, r²SCAN single point, 8 runs (12 atoms): from 12 s (128 k-points, light settings) to 27 s (128 k-points, spin-polarised, light settings) on 4 vCPUs (AMD EPYC), summing to 2.6 min.", "Our DFT code, r²SCAN single point, 4 runs (spin-polarised, light settings): from 16 s (12 atoms, 128 k-points) to 24 s (24 atoms, 72 k-points) on 16 vCPUs (AMD EPYC), summing to 76 s.", "Our DFT code, r²SCAN relaxation, 2 runs (12 atoms): 11 s (128 k-points, 6 steps) and 16 s (288 k-points, 5 steps) on 16 vCPUs (AMD EPYC).", "Our DFT code, r²SCAN single point with band energies (12 atoms, 189 k-points, bands at 137 k-points): 18 s on 16 vCPUs (AMD EPYC).", "Our DFT code, r²SCAN single point with density of states (12 atoms, 75 k-points, 600-point k-mesh for the density of states): 18 s on 16 vCPUs (AMD EPYC).", "Our DFT code, r²SCAN+SOC single point with density of states (12 atoms, 75 k-points, 600-point k-mesh for the density of states): 43 s on 16 vCPUs (AMD EPYC).", "Together these used 59 vCPU-minutes."]}}